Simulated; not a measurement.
{"formula": "KSmP2S6", "space_group": "P2_1", "property": "large polarons", "method": {"name": "r²SCAN, by Fröhlich's model and Feynman's solution of it, from the band masses, the Born charges and the vibrations at Γ", "program": "our DFT code", "known_error": "In our tests on six simple semiconductors and halides, the electrons' coupling lay within 20% of the value that follows from measurements in five (listed by Devreese, arXiv:cond-mat/0004497) and was half of it in CuCl (whose measured phonon we took from memory), and holes, edges of d or f bands and compounds of Pb, Bi or Po weren't tested; none of those tests used our PAW files with 4f in the core."}, "notes": ["With 4f held in the core, the band edges are those of the other electrons, and the real crystal may have a 4f level between them.", "Masses are in electron masses, at the polar phonons' energy from each band edge, and α is the Fröhlich coupling. The model leaves out short-range forces, which can trap a carrier whatever its α.", "Here k is in the reciprocal vectors of the cell that is given.", "The remaining notes are on the crystal's structure and ground state.", "Sm is calculated as trivalent, with its 4f electrons held in the core, so their moment and levels are left out. Its PAW file is pslibrary's, regenerated with an added f projector that was set by agreement with VASP.", "Sm's empty 4f level may really lie below the conduction band, and narrow the gap.", "The gap in r²SCAN is usually too narrow, unless a real 4f level lies inside it."], "values": {"electron_frohlich_coupling": 3.31, "electron_polaron_binding_meV": 90, "electron_polaron_mass_m_e": 4.8, "hole_frohlich_coupling": null, "hole_polaron_binding_meV": null, "hole_polaron_mass_m_e": null, "mean_longitudinal_polar_phonon_meV": 26}, "structure": {"cell": {"a": 6.544, "b": 7.438, "c": 10.055, "beta": 92.9}, "sites": [["K", "2a", 0.1908, 0, 0.5008], ["Sm", "2a", 0.2866, 0.2254, 0.9972], ["P", "2a", 0.1729, 0.714, 0.8298], ["P", "2a", 0.3002, 0.4917, 0.7098], ["S", "2a", 0.0953, 0.2999, 0.2512], ["S", "2a", 0.0974, 0.2919, 0.7318], ["S", "2a", 0.1344, 0.5992, 0.0124], ["S", "2a", 0.3322, 0.5789, 0.5268], ["S", "2a", 0.3986, 0.9059, 0.8344], ["S", "2a", 0.4445, 0.923, 0.1728]], "relaxed_in": "r²SCAN", "starting_structure": "a calculated one from the Open Quantum Materials Database"}, "ground_state": {"method": "r²SCAN", "program": "our DFT code", "energy_above_hull_meV_per_atom": 0, "magnetic_order_without_4f_moments": "none"}, "notes_on_the_results": {"notes": ["ε∞ is 4.70 and ε₀ is 8.16, and 1/ε∞ − 1/ε₀, as a mean over directions, is 0.0900. The longitudinal polar modes that screen most lie between 14 and 72 meV. One mean stands for them only roughly.", "Electrons, at Γ: the conductivity mass is 1.9, and α uses ⟨√m⟩² = 2.3. Summed over the polar modes, α is 3.31, and with a mean phonon of 26 meV the length √(ħ/2mω) is 7.9 Å. The polaron is bound by 90.1 meV, and its mass is 4.8. With the band's anisotropy, the coupling is taken to add to the polaron's mass as α = 3.92 would in a round band. By direction and band, the masses run from about 1.2 to 11 or more, so one mass stands for them only roughly.", "Holes, at the zone-boundary point k = (0.5, 0, 0): the conductivity mass is 1.6, and α uses ⟨√m⟩² = 2.2. Summed over the polar modes, α is 3.12, and with a mean phonon of 26 meV the length √(ħ/2mω) is 8.2 Å. The polaron is bound by 85.9 meV, and its mass is 4.7. With the band's anisotropy, the coupling is taken to add to the polaron's mass as α = 4.33 would in a round band. By direction and band, the masses run from about 0.72 to 7.7 or more, so one mass stands for them only roughly. None of these numbers for the holes counts as a value, since in r²SCAN another valley at a point near k = (0.11, 0, −0.4), or a flat stretch of the band, lies within 0.05 eV of their edge, and the model leaves that out."]}, "run_times": {"this_property": ["Our DFT code, r²SCAN DFPT Γ-point phonons, permittivity and Born charges with their ground state (20 atoms, 36 k-points, 144-point k-mesh for the field's response in a reduced basis): 12 min on 16 vCPUs (AMD EPYC).", "Our DFT code, r²SCAN single point with band energies, 4 runs (20 atoms, 24 k-points): from 16 s (bands at 29 k-points) to 48 s (bands at 105 k-points) on 16 vCPUs (Intel Xeon), summing to 2.1 min.", "Our DFT code, r²SCAN single point with band energies (20 atoms, 24 k-points, bands at 5 k-points): 28 s on 4 vCPUs (Intel Xeon).", "Together these used 3.8 vCPU-hours."]}}